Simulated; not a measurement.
{"formula": "Cu2VO5", "space_group": "Pnnm", "property": "orbital make-up of the electronic states", "method": {"name": "r²SCAN, with Löwdin's projections of the states", "program": "our DFT code", "known_error": "In our tests on 61 crystals, our DFT code and VASP agreed within 0.05 eV on a centre and 1 point on a share nine times in ten, but another choice of orbitals often changes a share by 10 to 60% of itself, and typically moves a centre by 0.1 eV, or by 0.3 for an early metal's d and 0.7 for a metal's p."}, "notes": ["Our DFT code projects the states on free atoms' orbitals, made orthogonal by Löwdin's method, and our own script averages over energy, so counts and shares are approximate.", "A shell's centre is the mean energy of the middle 80% of its filled states, over all its element's atoms, and its marks are the means around their 10% and 90% points. Its count includes its share of the bonds, so a formally empty shell has one too.", "What a shell has below the lowest energy that is counted, as in the 2s bands of N, O and F, is left out, so its count can be short.", "Energies are from the valence-band top, and states are counted down to −12 eV. A shell may have gaps between its marks, so its centre is a mean and needn't be a level. Weight in a distant band can pull a mark far out, and the centre too.", "The shares of the highest filled and the lowest empty state are means over any states that are degenerate with them. Those within 0.3 eV can differ, since a flatter band nearby can outweigh that state.", "The rest of the states lies in shells that aren't named, such as most elements' outer s, or in no orbital, as between the atoms. Most metals' empty p shells aren't projected on, so their neighbours' counts and shares take in part of that weight.", "The remaining notes are on the crystal's structure and ground state.", "r²SCAN can choose the wrong magnetic order, or give one to a crystal that really has none."], "caution": "The crystal's structure or ground state is in some doubt; see the notes after the results.", "structure": {"cell": {"a": 8.072, "b": 9.13, "c": 5.629}, "sites": [["Cu", "4e", 0, 0, 0.248], ["Cu", "4g", 0.3557, 0.1005, 0], ["V", "4g", 0.2685, 0.7449, 0], ["O", "4g", 0.1259, 0.07, 0], ["O", "4g", 0.3705, 0.5712, 0], ["O", "4g", 0.4069, 0.8947, 0], ["O", "8h", 0.1501, 0.7548, 0.2415]], "relaxed_in": "r²SCAN", "starting_structure": "a calculated one from the Alexandria database"}, "values": {"filled_shells": {"Cu 3d": {"electrons_per_atom": 9.1, "centre_eV": -2.59, "lower_mark_eV": -5.3, "upper_mark_eV": -0.7}, "V 3d": {"electrons_per_atom": 2.9, "centre_eV": -3.73, "lower_mark_eV": -5.6, "upper_mark_eV": -1.3}, "O 2p": {"electrons_per_atom": 4.9, "centre_eV": -3.32, "lower_mark_eV": -5.8, "upper_mark_eV": -0.8}}, "shares_within_0.3_eV_of_the_valence_band_top_percent": {"O 2p": 47, "Cu 3d": 46, "V 3d": 4, "the rest": 3}, "shares_within_0.3_eV_of_the_conduction_band_bottom_percent": {"Cu 3d": 47, "O 2p": 42, "V 3d": 5, "the rest": 6}, "shares_of_the_highest_filled_state_percent": {"O 2p": 51, "Cu 3d": 45, "V 3d": 2, "the rest": 2}, "shares_of_the_lowest_empty_state_percent": {"Cu 3d": 52, "O 2p": 35, "V 3d": 4, "the rest": 9}}, "ground_state": {"method": "r²SCAN", "program": "our DFT code", "energy_above_hull_meV_per_atom": 53, "magnetic_order": "antiferromagnetic"}, "notes_on_the_results": {"notes": ["The remaining notes are on the crystal's structure and ground state.", "Without a U, the gap in r²SCAN of a compound with moments on an open d shell can be several times too narrow."]}, "run_times": {"this_property": ["Our DFT code, r²SCAN single point with density of states (32 atoms, 80 k-points, 420-point k-mesh for the density of states, spin-polarised): 5.3 min on 16 vCPUs (AMD EPYC)."]}}